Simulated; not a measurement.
{"material": "amorphous In₅₄Zn₃₉Ga₇ oxide", "family": "amorphous oxide semiconductors", "design": {"base": "In", "second": "Zn", "second_percent": 39, "third": "Ga", "third_percent": 7, "fourth": null, "fourth_percent": 0}, "nominal_atomic_percent": {"Ga": 3.04, "In": 23.43, "O": 56.62, "Zn": 16.92}, "method": "One cell of this glass, which learned potentials quenched from the melt and DFT then relaxed. One cell's values scatter about the glass's. Springs kept the hot anions from pairing. So fast a quench leaves more disorder than a real glass has, and the composition may really crystallise or unmix. VASP then calculated the cells in r²SCAN+rVV10 at one k-point, without spin. A cell counts as relaxed if no force is over 0.15 eV/Å. A learned potential proposes how the ions follow a strain or a field, and directions in which it slides are pinned. That can leave one cell's modulus a fifth too high. The moduli are Voigt's averages, an upper bound. Neighbours are counted within 1.32 times the cation's usual distance to its three nearest anions, and their means are over the cations. The mean bond length averages each kind of bond's median. The formation energy is from the elements' crystals and molecules, whose runs had their own cutoff and k-meshes, with no correction. The electrons' responses are plain r²SCAN's. ε∞ is from our DFT code, by perturbation theory on a 3×3×3 mesh, with the cells as VASP had relaxed them. The ions' part of κ is VASP's, with Born charges from a finite field at one k-point. The spectrum is VASP's, of independent electrons on a 3×3×3 mesh, with the empty bands raised by HSE06's shift. Tauc's line is fitted where α is 30,000 to 200,000 per cm, and no gap is given where it ends well below the cells' lowest transitions. The index is at 633 nm, from our DFT code's ε∞, with that spectrum's dispersion.", "check_against_measurements": {"summary": "Against measurements on dense films and bulk glasses of oxides and oxynitrides, this method's mean error, and its root-mean-square error in a change, were: density 1% low and 5% (45 cases); Young's modulus 18% low and 21% (29 cases); index 1% high and 3% (34 cases); dielectric constant κ 3% low and 37% (76 cases); Tauc gap 13% low and 23% (31 cases, and 1 with no value). Over amorphous materials of all sorts, they were 1% high and 2% for 50 bond lengths, and 1% high and 13% for 53 coordination numbers. No formation energy or thermal conductivity was compared. Those cases had ε∞ from VASP's finite field at one k-point, so the index and κ with our DFT code's ε∞ haven't been compared with measurements.", "properties": {"density": {"bar": "met", "least_change_taken_as_resolved": "12%"}, "Young's modulus": {"bar": "missed, with an error in a change of 21% (23% among films), against a bar of 11% and 64% for predicting no change", "least_change_taken_as_resolved": "26%"}, "refractive index": {"bar": "missed, with an error in a change of 4.1% among films, against a bar of 3.5% and 19% for predicting no change", "least_change_taken_as_resolved": "7%"}, "dielectric constant κ": {"bar": "missed, with an error in a change of 37% (45% among films), against a bar of 15% and 90% for predicting no change", "least_change_taken_as_resolved": "57%"}, "mean bond length": {"bar": "missed, with an error in a change of 2.7% among films, against a bar of 2% and 22% for predicting no change", "least_change_taken_as_resolved": "4%"}, "mean coordination number": {"bar": "missed, with an error in a change of 13% (15% among films), against a bar of 10% and 69% for predicting no change", "least_change_taken_as_resolved": "17%"}}}, "atoms_in_the_cell": {"Ga": 3, "In": 23, "O": 55, "Zn": 16}, "density_g_per_cm3": 6.244, "youngs_modulus_gpa": 103.252, "mean_coordination": 4.762, "mean_bond_length_angstrom": 2.066, "formation_energy_ev_per_atom": -1.696, "static_dielectric_constant": 13.893, "refractive_index": 2.209, "bulk_modulus_gpa": 102.245, "shear_modulus_gpa": 38.767, "electronic_dielectric_constant": 4.469, "hse06_gap_between_levels_at_gamma_ev": 1.946, "failures": [], "structure_from_the_learned_potential": {"cubic_cell_side_angstrom": 10.86, "positions_angstrom": {"Ga": [[5.568, 1.55, 6.817], [0.385, 9.031, 2.02], [3.122, 1.862, 2.346]], "In": [[6.65, 9.589, 10.222], [9.301, 7.191, 10.565], [2.899, 4.283, 0.084], [4.205, 6.238, 5.674], [6.93, 4.566, 5.679], [1.048, 0.295, 7.288], [3.649, 10.656, 4.716], [5.326, 3.885, 9.001], [1.866, 4.806, 3.872], [5.684, 6.492, 0.479], [6.757, 9.643, 6.306], [0.684, 1.516, 10.799], [1.496, 7.981, 5.307], [3.573, 0.831, 9.651], [8.969, 0.392, 1.358], [3.901, 9.112, 7.585], [6.53, 1.348, 3.637], [2.18, 3.453, 7.373], [9.47, 10.214, 4.553], [7.993, 3.726, 0.758], [8.31, 1.433, 9.058], [9.496, 4.816, 8.465], [1.231, 8.927, 10.088]], "O": [[2.873, 6.911, 4.079], [3.035, 9.595, 9.418], [4.604, 10.287, 2.902], [6.085, 6.328, 6.574], [2.116, 8.721, 1.336], [8.857, 7.102, 8.449], [1.019, 3.565, 0.062], [9.273, 5.058, 10.497], [2.947, 3.747, 2.345], [7.277, 0.78, 7.045], [6.909, 2.657, 10.029], [7.352, 10.291, 4.234], [9.935, 7.778, 1.601], [3.634, 6.095, 0.66], [5.768, 3.344, 7.082], [5.438, 5.055, 4.254], [6.396, 4.844, 1.6], [4.958, 2.133, 2.377], [7.498, 1.935, 1.863], [4.276, 2.747, 10.416], [10.824, 6.613, 5.134], [8.78, 5.121, 6.512], [0.023, 10.298, 0.647], [4.429, 0.523, 7.787], [4.856, 9.112, 5.693], [0.574, 4.842, 7.639], [5.079, 10.807, 0.028], [2.232, 0.927, 3.605], [2.016, 1.8, 6.245], [3.164, 4.656, 8.784], [0.647, 6.967, 9.869], [9.327, 2.771, 7.91], [6.003, 8.836, 8.244], [8.418, 10.273, 9.361], [7.259, 7.671, 10.637], [2.797, 7.28, 7.073], [0.246, 9.612, 8.363], [9.366, 4.368, 2.233], [0.938, 5.897, 2.349], [2.822, 4.621, 5.698], [5.557, 7.575, 2.292], [2.562, 0.939, 0.816], [6.153, 5.611, 9.507], [0.276, 9.155, 3.843], [5.075, 1.288, 5.098], [9.504, 1.877, 10.827], [2.228, 9.805, 6.073], [8.742, 8.909, 6.203], [9.866, 0.983, 3.177], [8.249, 6.398, 4.092], [0.196, 3.534, 4.462], [7.825, 2.778, 4.755], [7.423, 9.985, 1.325], [10.292, 0.73, 5.908], [1.661, 1.514, 8.948]], "Zn": [[0.817, 1.674, 4.656], [6.642, 6.303, 3.182], [9.377, 2.913, 3.457], [10.624, 4.795, 5.839], [10.846, 4.778, 1.039], [9.903, 6.362, 3.081], [8.785, 1.958, 6.246], [3.595, 10.046, 1.319], [5.82, 1.689, 0.634], [2.727, 7.005, 2.093], [6.804, 6.978, 8.31], [9.317, 9.028, 8.113], [4.946, 4.066, 2.681], [1.797, 6.233, 8.437], [6.279, 9.291, 2.712], [8.916, 7.007, 5.806]]}}, "structure_relaxed_by_dft": {"cubic_cell_side_angstrom": 10.829, "positions_angstrom": {"Ga": [[5.563, 1.571, 6.793], [0.39, 8.976, 2.03], [3.114, 1.852, 2.332]], "In": [[6.635, 9.557, 10.209], [9.277, 7.181, 10.535], [2.889, 4.274, 0.073], [4.186, 6.202, 5.672], [6.937, 4.589, 5.603], [1.032, 0.299, 7.263], [3.621, 10.652, 4.734], [5.313, 3.878, 8.958], [1.86, 4.789, 3.848], [5.651, 6.476, 0.442], [6.735, 9.62, 6.303], [0.677, 1.511, 10.763], [1.478, 7.949, 5.304], [3.565, 0.824, 9.625], [8.959, 0.386, 1.356], [3.886, 9.07, 7.568], [6.504, 1.327, 3.61], [2.168, 3.421, 7.349], [9.436, 10.177, 4.545], [7.984, 3.723, 0.758], [8.291, 1.414, 9.027], [9.469, 4.773, 8.455], [1.245, 8.895, 10.085]], "O": [[2.873, 6.902, 4.088], [3.055, 9.545, 9.412], [4.589, 10.281, 2.921], [6.085, 6.344, 6.519], [2.127, 8.692, 1.344], [8.839, 7.083, 8.422], [1.012, 3.551, 0.073], [9.244, 5.052, 10.474], [2.938, 3.743, 2.321], [7.267, 0.777, 7.043], [6.906, 2.673, 9.982], [7.328, 10.255, 4.229], [9.878, 7.74, 1.622], [3.603, 6.111, 0.596], [5.805, 3.366, 7.044], [5.393, 5.049, 4.231], [6.374, 4.846, 1.575], [4.952, 2.126, 2.358], [7.5, 1.941, 1.863], [4.268, 2.741, 10.38], [10.768, 6.588, 5.109], [8.757, 5.079, 6.512], [0.023, 10.259, 0.653], [4.408, 0.535, 7.756], [4.839, 9.102, 5.679], [0.573, 4.817, 7.629], [5.077, 10.787, 0.028], [2.211, 0.905, 3.577], [2.016, 1.779, 6.197], [3.162, 4.633, 8.742], [0.634, 6.939, 9.864], [9.352, 2.731, 7.896], [5.985, 8.819, 8.239], [8.412, 10.232, 9.364], [7.245, 7.649, 10.646], [2.789, 7.248, 7.061], [0.262, 9.585, 8.364], [9.346, 4.391, 2.233], [0.957, 5.905, 2.343], [2.806, 4.589, 5.676], [5.46, 7.562, 2.258], [2.552, 0.93, 0.794], [6.127, 5.614, 9.446], [0.274, 9.124, 3.853], [5.057, 1.309, 5.075], [9.473, 1.883, 10.799], [2.211, 9.764, 6.077], [8.717, 8.879, 6.19], [9.857, 0.98, 3.178], [8.164, 6.309, 4.126], [0.198, 3.519, 4.436], [7.793, 2.769, 4.73], [7.397, 9.964, 1.345], [10.25, 0.715, 5.902], [1.657, 1.512, 8.913]], "Zn": [[0.785, 1.647, 4.613], [6.579, 6.315, 3.158], [9.342, 2.916, 3.438], [10.595, 4.764, 5.825], [0.006, 4.814, 1.025], [9.846, 6.313, 3.095], [8.767, 1.976, 6.218], [3.599, 10.022, 1.326], [5.814, 1.704, 0.617], [2.806, 6.998, 2.112], [6.797, 6.967, 8.251], [9.308, 9.0, 8.092], [4.935, 4.051, 2.666], [1.785, 6.211, 8.417], [6.242, 9.256, 2.717], [8.874, 6.976, 5.825]]}}, "run_times": ["r²SCAN response to a field in our DFT code, 4 runs (97 to 99 atoms): 28 to 31 s each on one H100."]}